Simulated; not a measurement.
{"formula": "Pb2Mn2O5", "space_group": "Pnma", "property": "refractive index and optical absorption", "method": {"name": "r²SCAN+U by independent particles, moved to HSE06's gap, without excitons, local fields, phonons or spin–orbit coupling", "program": "dft", "known_error": "We have no test on magnets, and in our tests on 54 other crystals with direct gaps over 1.2 eV, it missed the refractive index measured below the gap by 3% on average."}, "notes": ["HSE06 can hold up moments and open a false gap in a compound that is really a metal, as many with one d electron or a mixed valence are.", "The onsets share the error of HSE06's gap. In our tests on 44 magnetic insulators of 3d metals, HSE06 missed the measured gap, mostly an edge of absorption, by 0.7 eV on average, and was usually too wide.", "The remaining notes are on the crystal's structure and ground state.", "In our tests on oxides, the gap in r²SCAN with a U missed measured ones by 0.5 eV on average, and was about as often too wide as too narrow.", "r²SCAN+U can choose the wrong magnetic order, or give one to a crystal that really has none."], "caution": "Some of these results are doubtful; see the notes after them.", "values": {"refractive_index_at_long_wavelengths": 2.6, "electronic_permittivity": 6.78, "refractive_index_at_589_nm": 2.96, "refractive_index_at_589_nm_by_polarisation": {"along a": 3.0, "along b": 2.95, "along c": 2.94}, "birefringence_at_long_wavelengths": 0.06, "birefringence_at_589_nm": 0.052, "abbe_number": null, "onset_of_direct_absorption_at_1_per_μm_eV": 1.94, "onset_above_band_gap_eV": 0.2, "onset_of_direct_absorption_at_10_per_μm_eV": 2.52, "direct_absorption_at_589_nm_per_μm": 3.9, "efficiency_of_an_ideal_solar_cell_0.5_μm_thick_by_direct_absorption_percent": 23.7}, "structure": {"cell": {"a": 5.835, "b": 3.79, "c": 21.796}, "sites": [["Pb", "4c", 0.0755, 0.25, 0.0707], ["Pb", "4c", 0.1447, 0.25, 0.3111], ["Mn", "4c", 0.4305, 0.25, 0.9501], ["Mn", "4c", 0.3966, 0.25, 0.6856], ["O", "4c", 0.0603, 0.25, 0.1762], ["O", "4c", 0.1024, 0.25, 0.4715], ["O", "4c", 0.1941, 0.25, 0.8934], ["O", "4c", 0.2011, 0.25, 0.6124], ["O", "4c", 0.1555, 0.25, 0.7574]], "relaxed_in": "r²SCAN+U (U = 1.7 eV on Mn)", "starting_structure": "a calculated one from the Materials Project"}, "ground_state": {"method": "r²SCAN+U", "program": "dft", "energy_above_hull_meV_per_atom": 50, "magnetic_order": "antiferromagnetic"}, "notes_on_the_results": {"notes": ["Every transition is moved up by 1.14 eV, which makes the least direct gap 1.74 eV, as in HSE06. That is also its band gap.", "The transition across r²SCAN+U's least direct gap, at Γ, is weak: its Kane energy 2|p|²/m is 0.01 eV, as a mean over polarisations (0.03 along a, 0.00 along b and 0.00 along c). The first transition at that point whose mean Kane energy is 1 eV or more lies 2.38 eV higher.", "Some polarisation reaches 1 per μm at 1.76 eV, and at 2.09 eV all of them do, a spread of 0.32 eV. By axis, it is first reached at 1.76 eV along a, 2.09 eV along b and 1.94 eV along c.", "Up to 9 eV, the mean ε₂, smoothed by 0.1 eV, has peaks of 4.5 at 3.4 eV and 8.6 at 6.6 eV.", "Light of 589 nm lies above the direct gap, so the index there is the real part of a complex one, which we haven't tested and which can change fast with the wavelength. The mean index rises by 0.1827 from 656 to 486 nm, for an Abbe number of 10.7, which doesn't count, since the crystal absorbs at or near those wavelengths.", "Sunlight (AM1.5G) offers 21.5 mA/cm² above the band gap of 1.74 eV, of which a film 500 nm thick on a mirror, with no reflection at its front, absorbs 17.9. With only the radiative loss of a perfect absorber with that gap, a film's efficiency would be 23.7%. That is as uncertain as the absorption near the edge.", "The shift exceeds the gap that it corrects, so the strength of the absorption near the edge is uncertain. Where that absorption is strong, the index is uncertain too, even at long wavelengths. In a magnet one shift for all transitions is crude, and those within an ion's own shell, which colour many such crystals, are missing. If p, d or f levels of Pb form a band edge, spin–orbit coupling mixes them, which can brighten a weak or forbidden transition, though not one that parity forbids, and can shrink the spread between polarisations.", "The remaining notes are on the crystal's structure and ground state.", "The crystal's relaxation moved far from the starting structure.", "The ground state's band edges weren't searched for again with spin–orbit coupling, so its gap with that may be too wide."]}, "run_times": {"this_property": ["HSE06 single point with band energies (36 atoms, 18 k-points, bands at 8 k-points, spin-polarised): 3.4 min on 32 vCPUs (AMD EPYC).", "r²SCAN+U single point with independent-particle optics (36 atoms, 80 k-points, 20-point k-mesh for the optics, 321 bands, k·p interpolation between the k-points, spin-polarised): 3.0 min on 16 vCPUs (AMD EPYC).", "r²SCAN+U single point with independent-particle optics (36 atoms, 80 k-points, 1 k-point for the optics, 86 empty bands, spin-polarised): 3.4 min on 16 vCPUs (AMD EPYC).", "Together these used 3.5 vCPU-hours."]}}